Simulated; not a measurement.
{"subject": "Diffusion of Zr in place of Si, with one Si vacancy, along the (112)[1-10] symmetric tilt boundary of WSi2 (C11b)", "series": ["Vacancies, alone or with a guest, diffusing along the (112)[1-10] symmetric tilt boundary of WSi2 (C11b), in which the moving element changes", "Diffusion of Zr in place of Si, with one Si vacancy, along grain boundaries of WSi2 (C11b), in which the boundary changes"], "method": "Plane-wave PAW r²SCAN, at a cutoff of 330 eV, with no spin–orbit coupling, zero-point energy, tunnelling or entropy. The periodic cell has 168 sites and one defect, 9.1 Å from its images. Its size is fixed, as are the atoms at its second boundary, 14.1 Å away. The perfect crystal's cell has 81 sites, and meshes that are about as dense. A learned potential proposed the defect's forms and the hops between them, some of several atoms at once, within about 4.5 Å of the boundary. An optimiser of ours then relaxed on r²SCAN's forces the forms that might be lowest, and the forms and saddles of the lowest routes, aiming at 0.03 eV/Å, on 5 k-points and with a Gaussian smearing of 0.25 eV. Those runs had no spin. It passed by those of the host's hops that the potential, corrected by the case's DFT results, put about 0.3 eV or more under their route's top. Hops in which atoms pass from site to site in a ring round the cell, or that take an antisite about half its width from the rest of the defect, were left out. Each relaxed hop was traced from end to end, in steps that move no atom by more than about 1 Å, so a short one may have no points but its ends and its top. No frequencies were calculated. Each energy is a single point on 24 k-points, with a search for lower electronic states, extrapolated from a smearing of 0.15 eV. There the program solves a few k-points and interpolates to the rest, and the search's trials take a coarser mesh. The other methods are such single points on r²SCAN's deciding structures, on 24 k-points, scaled to their own volume of WSi2: PBEsol (330 eV, lengths × 0.9988) and RPBE (330 eV, lengths × 1.011). Lengths, charges and moments are r²SCAN's. A route is a chain of hops that carries Zr on without end, at least partly along the named direction, and its migration barrier is its highest point over that defect's lowest form. A guest and its vacancy or extra atom travel together, within about half the cell's width, so routes on which they part are left out. Of the host's atoms only Si was sent from site to site, so forms and routes with antisites weren't sought, though any that turned up count. They could raise or lower the barrier. Each migration barrier counts from the lowest state in its own cell, so where the boundary binds the mover it can have a higher one than the crystal and still carry more.", "known_errors": "In random cases without a gap, a second search, twice as hard and on another potential, changed the easiest direction's value by 0.03 eV on average (2% of the mean value), and by over 0.1 eV in 4 of 32, and the other direction's by 0.02 eV on average (1% of the mean value), and by over 0.1 eV in 3 of 32. In tests, mostly of metals' grain boundaries, a new search in a cell of about twice the area changed the easiest direction's value by 0.15 eV on average (8% of the mean value), and by over 0.1 eV in 7 of 12, and the other direction's by 0.13 eV on average (6% of the mean value), and by over 0.1 eV in 3 of 11. One ordered boundary or interface at 0 K isn't a real one, which is more disordered and has many routes. In MoSi2 and WSi2 a defect's energy can converge slowly with the cell's size. So a weak binding's sign may differ at a lower coverage. For Si sites at this twin the two cells' errors mostly cancel, so the perfect crystal's usual cell is kept. ", "lab_check": "Too few measurements could be compared to pass or fail our migration barriers in conducting compounds. The mean error of r²SCAN was 1.56 eV for 3 loosely measured activation energies of guests in films of TiN (205% of their size, with all of ours too high). Such measurements disagree widely, and a film may have open gaps between its grains.", "clean_boundary": {"method": "r²SCAN", "crystal": "C11b", "disorientation_deg": 60.27, "energy_J_m2": 1.663, "excess_volume_A": 0.39, "work_of_separation_J_m2": 3.43, "roomiest_hole_radius_A": 2.3, "roomiest_hole_radius_in_the_bulk_A": 1.74, "repeat_in_coincidence_cells": 1, "found_by": "A search of 8,055 trials on interatomic potentials, ranked by the learned PET-MAD, varied the grains' slide, the boundary's number of atoms and its repeat, at the crystal's composition. r²SCAN relaxed the lowest candidates, and this is the lowest of those that ended soundly, or the simplest that ties with it. Another form lies within 3% of its energy."}, "doubts": ["Some of these results are doubtful; see the notes after them."], "in_the_perfect_crystal": [{"defect": "Zr in place of Si, with one Si vacancy", "searched": {"PET-MAD": {"starts": 42, "forms": 11, "paths": 26}, "r²SCAN": {"forms": 2, "paths": 2}}, "forms": [{"form": "A", "Zr": {"neighbours_A": {"W": [2.54, 2.59, 2.93, 2.93], "Si": [2.65, 2.65, 2.75, 2.75, 2.93, 3.08]}, "next_atom_beyond_those_A": 3.39, "Voronoi_volume_A3": 17.1, "from_the_nearest_Si_site_A": 0.78, "Bader_charge_e": 1.39}, "emptiest_Si_site_before_it_was_emptied": {"neighbours_A": {"Si": [2.58, 2.63, 2.63, 2.63, 2.63, 3.21, 3.21, 3.21, 3.21], "W": [2.61, 2.61, 2.61, 2.61, 2.61]}, "next_atom_beyond_those_A": 4.12, "Voronoi_volume_A3": 13.4}, "nearest_atom_to_that_site_now_A": 1.85, "Zr_to_that_A": 1.85, "over_the_lowest_form_eV": {"r²SCAN": 0.0}}, {"form": "B", "Zr": {"neighbours_A": {"W": [2.66, 2.74, 2.74, 2.74, 2.74], "Si": [2.68, 2.68, 2.69, 2.7, 2.7, 3.18, 3.18, 3.26]}, "next_atom_beyond_those_A": 4.09, "Voronoi_volume_A3": 14.9, "from_the_nearest_Si_site_A": 0.08, "Bader_charge_e": 1.35}, "emptiest_Si_site_before_it_was_emptied": {"neighbours_A": {"Si": [2.58, 2.63, 2.63, 2.63, 2.63, 3.21, 3.21, 3.21, 3.21], "W": [2.61, 2.61, 2.61, 2.61, 2.61]}, "next_atom_beyond_those_A": 4.12, "Voronoi_volume_A3": 13.4}, "nearest_atom_to_that_site_now_A": 2.47, "Zr_to_that_A": 3.2, "over_the_lowest_form_eV": {"r²SCAN": 1.55}}], "main_hops": [{"hop": 1, "between_forms": ["A", "B"], "atoms_that_move_A": [["Si", 2.45]], "Si_at_the_top": {"neighbours_A": {"Si": [2.38, 2.53, 2.98], "W": [2.4, 2.51, 2.63], "Zr": [2.72]}, "next_atom_beyond_those_A": 3.02, "Voronoi_volume_A3": 16.2, "Bader_charge_e": -0.08}, "top_over_its_two_ends_eV": {"r²SCAN": [1.76, 0.21]}, "top_over_the_lowest_form_eV": {"r²SCAN": 1.76}}], "lowest_route_in_any_direction": {"hops_in_a_repeat": 10, "repeat_A": 4.54, "highest_hop": 1, "migration_barrier_eV": {"r²SCAN": 1.76, "PBEsol": 1.73, "RPBE": 1.65}}}], "at_the_boundary": [{"defect": "Zr in place of Si, with one Si vacancy", "searched": {"PET-MAD": {"starts": 96, "forms": 78, "paths": 153}, "r²SCAN": {"forms": 20, "paths": 11, "further_tops_looked_at": 5}}, "forms": [{"form": "A", "Zr": {"height_A": 0.0, "neighbours_A": {"Si": [2.76, 2.76, 2.76, 2.76, 3.11, 3.37, 3.37], "W": [2.86, 2.86, 2.93, 2.93, 3.42, 3.42]}, "next_atom_beyond_those_A": 3.63, "Voronoi_volume_A3": 18.7, "from_the_nearest_Si_site_A": 1.19, "Bader_charge_e": 1.52}, "emptiest_Si_site_before_it_was_emptied": {"height_A": 1.12, "neighbours_A": {"Si": [2.24, 2.44, 2.61, 2.61, 3.0, 3.0], "W": [2.46, 2.56, 2.73, 2.73]}, "next_atom_beyond_those_A": 3.58, "Voronoi_volume_A3": 14.0}, "nearest_atom_to_that_site_now_A": 1.33, "Zr_to_that_A": 5.06, "host_atoms_well_off_their_sites": 2, "over_the_lowest_form_eV": {"r²SCAN": 0.0}}, {"form": "B", "Zr": {"height_A": 0.16, "neighbours_A": {"Si": [2.64, 2.71, 2.79, 2.84, 3.23], "W": [2.74, 2.9, 2.98, 3.09]}, "next_atom_beyond_those_A": 3.52, "Voronoi_volume_A3": 20.1, "from_the_nearest_Si_site_A": 1.19, "Bader_charge_e": 1.5}, "emptiest_Si_site_before_it_was_emptied": {"height_A": 1.34, "neighbours_A": {"W": [2.59, 2.64, 2.64, 2.66, 2.76], "Si": [2.6, 2.61, 2.61, 2.68, 2.74]}, "next_atom_beyond_those_A": 3.4, "Voronoi_volume_A3": 14.6}, "nearest_atom_to_that_site_now_A": 2.4, "Zr_to_that_A": 2.51, "host_atoms_well_off_their_sites": 1, "over_the_lowest_form_eV": {"r²SCAN": 2.35}}, {"form": "C", "Zr": {"height_A": 0.36, "neighbours_A": {"W": [2.5, 2.56, 3.13, 3.13], "Si": [2.79, 2.79, 2.9, 2.9, 3.11]}, "next_atom_beyond_those_A": 3.3, "Voronoi_volume_A3": 19.6, "from_the_nearest_Si_site_A": 0.98, "Bader_charge_e": 1.31}, "emptiest_Si_site_before_it_was_emptied": {"height_A": 1.34, "neighbours_A": {"W": [2.59, 2.64, 2.64, 2.66, 2.76], "Si": [2.6, 2.61, 2.61, 2.68, 2.74]}, "next_atom_beyond_those_A": 3.4, "Voronoi_volume_A3": 14.6}, "nearest_atom_to_that_site_now_A": 1.7, "Zr_to_that_A": 1.7, "over_the_lowest_form_eV": {"r²SCAN": 2.89}}, {"form": "D", "Zr": {"height_A": 1.42, "neighbours_A": {"W": [2.72, 2.72, 2.77, 2.8, 2.84], "Si": [2.78, 2.78, 2.82, 2.84]}, "next_atom_beyond_those_A": 3.38, "Voronoi_volume_A3": 18.3, "from_the_nearest_Si_site_A": 0.1, "Bader_charge_e": 1.31}, "emptiest_Si_site_before_it_was_emptied": {"height_A": 2.76, "neighbours_A": {"W": [2.6, 2.6, 2.61, 2.63, 2.76], "Si": [2.6, 2.65, 2.65, 2.66, 2.74, 3.0, 3.0, 3.23, 3.23]}, "next_atom_beyond_those_A": 4.11, "Voronoi_volume_A3": 13.7}, "nearest_atom_to_that_site_now_A": 2.5, "Zr_to_that_A": 2.5, "over_the_lowest_form_eV": {"r²SCAN": 4.15}}, {"form": "E", "Zr": {"height_A": 2.55, "neighbours_A": {"W": [2.7, 2.7, 2.79, 2.81, 2.83], "Si": [2.79, 2.79, 2.79, 2.87, 2.88, 2.88, 3.33, 3.34]}, "next_atom_beyond_those_A": 4.13, "Voronoi_volume_A3": 17.0, "from_the_nearest_Si_site_A": 0.23, "Bader_charge_e": 1.35}, "emptiest_Si_site_before_it_was_emptied": {"height_A": 1.34, "neighbours_A": {"W": [2.59, 2.64, 2.64, 2.66, 2.76], "Si": [2.6, 2.61, 2.61, 2.68, 2.74]}, "next_atom_beyond_those_A": 3.4, "Voronoi_volume_A3": 14.6}, "nearest_atom_to_that_site_now_A": 2.36, "Zr_to_that_A": 2.42, "over_the_lowest_form_eV": {"r²SCAN": 4.34}}], "main_hops": [{"hop": 1, "between_forms": ["B", "C"], "atoms_that_move_A": [["Si", 2.51], ["Zr", 2.22], ["Si", 2.22]], "Zr_at_the_top": {"height_A": 1.1, "neighbours_A": {"W": [2.67, 2.68, 2.79, 2.85, 3.02], "Si": [2.72, 2.77, 2.78, 2.8, 2.83, 3.32]}, "next_atom_beyond_those_A": 3.37, "Voronoi_volume_A3": 16.9, "Bader_charge_e": 1.34}, "top_over_its_two_ends_eV": {"r²SCAN": [0.74, 0.19]}, "top_over_the_lowest_form_eV": {"r²SCAN": 3.09}}, {"hop": 2, "between_forms": ["E", "D"], "atoms_that_move_A": [["Zr", 2.33]], "Zr_at_the_top": {"height_A": 2.05, "neighbours_A": {"W": [2.56, 2.56, 2.63, 2.67]}, "next_atom_beyond_those_A": 3.05, "Voronoi_volume_A3": 19.5, "Bader_charge_e": 1.18}, "top_over_its_two_ends_eV": {"r²SCAN": [1.02, 1.21]}, "top_over_the_lowest_form_eV": {"r²SCAN": 5.37}}], "lowest_route_along_[1-10]": {"hops_in_a_repeat": 6, "repeat_A": {"[1-10]": 4.54, "[11-1]": 0.0}, "highest_hop": 1, "migration_barrier_eV": {"r²SCAN": 3.09, "PBEsol": 3.12, "RPBE": 2.93}}, "lowest_route_along_[11-1]": {"hops_in_a_repeat": 14, "repeat_A": {"[1-10]": 0.0, "[11-1]": 4.52}, "highest_hop": 2, "migration_barrier_eV": {"r²SCAN": 5.37, "PBEsol": 5.33, "RPBE": 5.02}}}], "result": {"in the perfect crystal": {"migration_barrier_eV": {"r²SCAN": 1.76, "PBEsol": 1.73, "RPBE": 1.65}}, "along [1-10]": {"migration_barrier_eV": {"r²SCAN": 3.09, "PBEsol": 3.12, "RPBE": 2.93}}, "along [11-1]": {"migration_barrier_eV": {"r²SCAN": 5.37, "PBEsol": 5.33, "RPBE": 5.02}}, "segregation_energy_eV_negative_if_bound": {"r²SCAN": -3.43, "PBEsol": -3.48, "RPBE": -3.14}, "easiest_top_over_the_lowest_state_in_the_perfect_crystal_eV": {"r²SCAN": -0.34, "PBEsol": -0.36, "RPBE": -0.22}, "easiest_direction_less_the_perfect_crystal_eV": {"r²SCAN": 1.32, "PBEsol": 1.39, "RPBE": 1.28}, "agreement": "The methods agree on the sign. In r²SCAN, PBEsol and RPBE the migration barrier is higher along the boundary. They span 0.11 eV, or 8% of the largest.", "with_the_segregation_energy_counted": {"about": "That difference plus the segregation energy is the change in the activation energy of the flux that this defect carries, while it's dilute and in equilibrium with the perfect crystal. A strongly bound one soon fills its sites, and then gains less. Another defect may carry more.", "easiest_direction_less_the_perfect_crystal_eV": {"r²SCAN": -2.11, "PBEsol": -2.09, "RPBE": -1.87}, "agreement": "The methods agree on the sign. In r²SCAN, PBEsol and RPBE that flux has a lower activation energy along the boundary. They span 0.24 eV, or 11% of the largest."}, "log10_rates": {"about": "The common logarithm of (kT/h) exp(−E/kT), per second, with that migration barrier as E. The prefactor is assumed, and entropies and correlation are left out, so it may be off by a few powers of ten. It's for a defect that is already there.", "at_100_C": {"easiest direction": {"r²SCAN": -28.8, "PBEsol": -29.2, "RPBE": -26.7, "spread": 2.5}, "perfect crystal": {"r²SCAN": -10.9, "PBEsol": -10.5, "RPBE": -9.4, "spread": 1.5}}, "at_400_C": {"easiest direction": {"r²SCAN": -10.0, "PBEsol": -10.2, "RPBE": -8.8, "spread": 1.4}, "perfect crystal": {"r²SCAN": -0.0, "PBEsol": 0.2, "RPBE": 0.8, "spread": 0.8}}}}, "structures": {"of": "Zr in place of Si, with one Si vacancy, at the boundary, relaxed in r²SCAN", "cell_A": [[9.0838, 0.0, 0.0], [4.5419, 9.0292, 0.0], [0.0, 0.0, 28.2656]], "boundary_at_z_A": 14.13, "symbols": "W W W W Si Si Si Si Si Si Si Si Si Si Si Si Si Si Si Si W W W W W W W W W W W W W W W W W W W W W W W W W W W W W W W W W W W W W W W W W W W W W W W W W W W W Si Si Si Si Si Si Si Si Si Si Si Si Si Si Si Si Si Si Si Si Si Si Si Si Si Si Si Si Si Si Si Si Si Si Si Si Si Si Si Si Si Si Si Si Si Si Si Si Si Si Si Si Si Si Si Si Si Si Si Si Si Si Si Si Si Si Si Si Si Si Si Si Si Si Si Si Si Si Si Si Si Si Si Si Si Si Si Si Si Si Si Si Si Si Zr", "lowest_form_A": [[1.14, 0.5, 0.0], [5.68, 0.5, 0.0], [5.68, 5.01, 0.0], [10.22, 5.01, 0.0], [3.41, 3.99, 1.12], [1.14, 2.72, 1.34], [1.14, 2.72, 26.92], [3.41, 3.99, 27.15], [7.95, 3.99, 1.12], [5.68, 2.72, 1.34], [5.68, 2.72, 26.92], [7.95, 3.99, 27.15], [7.95, 8.51, 1.12], [5.68, 7.23, 1.34], [5.68, 7.23, 26.92], [7.95, 8.51, 27.15], [12.49, 8.51, 1.12], [10.22, 7.23, 1.34], [10.22, 7.23, 26.92], [12.49, 8.51, 27.15], [3.41, 1.68, 2.22], [1.14, 2.81, 4.11], [3.4, 3.95, 6.12], [1.13, 0.56, 8.04], [3.4, 1.7, 10.03], [1.13, 2.79, 11.96], [3.56, 3.89, 14.13], [1.13, 2.79, 16.31], [3.4, 1.7, 18.23], [1.13, 0.56, 20.23], [3.4, 3.95, 22.15], [1.14, 2.81, 24.16], [3.41, 1.68, 26.05], [7.95, 1.68, 2.22], [5.68, 2.81, 4.11], [7.95, 3.95, 6.12], [5.68, 0.56, 8.06], [7.95, 1.7, 10.03], [5.68, 2.84, 11.9], [7.79, 3.89, 14.13], [5.68, 2.84, 16.36], [7.95, 1.7, 18.23], [5.68, 0.56, 20.21], [7.95, 3.95, 22.15], [5.68, 2.81, 24.16], [7.95, 1.68, 26.05], [7.95, 6.19, 2.22], [5.68, 7.32, 4.11], [7.95, 8.46, 6.12], [5.68, 5.08, 8.03], [7.94, 6.21, 10.05], [5.68, 7.31, 11.91], [7.82, 8.42, 14.13], [5.68, 7.31, 16.35], [7.94, 6.21, 18.22], [5.68, 5.08, 20.23], [7.95, 8.46, 22.15], [5.68, 7.32, 24.16], [7.95, 6.19, 26.05], [12.49, 6.19, 2.22], [10.22, 7.32, 4.11], [12.49, 8.46, 6.12], [10.22, 5.08, 8.07], [12.49, 6.21, 10.05], [10.22, 7.38, 11.89], [12.62, 8.42, 14.13], [10.22, 7.38, 16.37], [12.49, 6.21, 18.22], [10.22, 5.08, 20.2], [12.49, 8.46, 22.15], [10.22, 7.32, 24.16], [12.49, 6.19, 26.05], [1.14, 0.54, 2.77], [3.4, 3.94, 3.56], [3.41, 1.68, 4.77], [1.14, 0.55, 5.44], [1.14, 2.82, 6.74], [3.4, 1.68, 7.43], [3.4, 3.96, 8.75], [1.13, 2.84, 9.42], [1.13, 0.57, 10.6], [5.68, 5.01, 13.0], [1.13, 0.47, 13.01], [1.13, 0.47, 15.26], [3.43, 1.7, 15.55], [3.38, 3.96, 16.84], [1.13, 0.57, 17.67], [1.13, 2.84, 18.85], [3.4, 3.96, 19.52], [3.4, 1.68, 20.84], [1.14, 2.82, 21.52], [1.14, 0.55, 22.83], [3.41, 1.68, 23.5], [3.4, 3.94, 24.7], [1.14, 0.54, 25.49], [5.68, 0.54, 2.78], [7.95, 3.94, 3.56], [7.95, 1.68, 4.77], [5.68, 0.55, 5.45], [5.68, 2.82, 6.74], [7.95, 1.68, 7.43], [7.95, 3.96, 8.75], [5.68, 2.8, 9.37], [5.68, 0.6, 10.78], [7.98, 3.96, 11.42], [7.92, 1.7, 12.72], [3.43, 1.7, 12.72], [10.23, 6.86, 14.13], [7.92, 1.7, 15.55], [7.98, 3.96, 16.84], [5.68, 0.6, 17.48], [5.68, 2.8, 18.9], [7.95, 3.96, 19.52], [7.95, 1.68, 20.84], [5.68, 2.82, 21.53], [5.68, 0.55, 22.82], [7.95, 1.68, 23.49], [7.95, 3.94, 24.7], [5.68, 0.54, 25.49], [5.68, 5.06, 2.77], [7.95, 8.46, 3.56], [7.95, 6.2, 4.77], [5.68, 5.06, 5.44], [5.68, 7.34, 6.74], [7.95, 6.2, 7.43], [7.96, 8.48, 8.75], [5.68, 7.33, 9.38], [5.68, 5.05, 10.58], [7.96, 8.48, 11.41], [7.94, 6.21, 12.77], [5.68, 5.01, 15.26], [7.94, 6.21, 15.5], [7.96, 8.48, 16.86], [5.68, 5.05, 17.69], [5.68, 7.33, 18.88], [7.96, 8.48, 19.52], [7.95, 6.2, 20.83], [5.68, 7.34, 21.53], [5.68, 5.06, 22.83], [7.95, 6.2, 23.49], [7.95, 8.46, 24.7], [5.68, 5.06, 25.49], [10.22, 5.06, 2.78], [12.49, 8.46, 3.56], [12.49, 6.2, 4.77], [10.22, 5.06, 5.45], [10.22, 7.34, 6.74], [12.49, 6.2, 7.43], [12.48, 8.48, 8.75], [10.22, 7.32, 9.36], [10.22, 5.12, 10.79], [12.48, 8.48, 11.41], [12.51, 6.21, 12.77], [3.38, 3.96, 11.42], [10.22, 4.32, 14.13], [12.51, 6.21, 15.5], [12.47, 8.48, 16.86], [10.22, 5.12, 17.48], [10.22, 7.32, 18.91], [12.48, 8.48, 19.52], [12.49, 6.2, 20.83], [10.22, 7.34, 21.53], [10.22, 5.06, 22.81], [12.49, 6.2, 23.49], [12.49, 8.46, 24.7], [10.22, 5.06, 25.49], [5.68, 0.94, 14.13]], "top_of_the_easiest_route_A": [[1.14, 0.5, 0.0], [5.68, 0.5, 0.0], [5.68, 5.01, 0.0], [10.22, 5.01, 0.0], [3.41, 3.99, 1.12], [1.14, 2.72, 1.34], [1.14, 2.72, 26.92], [3.41, 3.99, 27.15], [7.95, 3.99, 1.12], [5.68, 2.72, 1.34], [5.68, 2.72, 26.92], [7.95, 3.99, 27.15], [7.95, 8.51, 1.12], [5.68, 7.23, 1.34], [5.68, 7.23, 26.92], [7.95, 8.51, 27.15], [12.49, 8.51, 1.12], [10.22, 7.23, 1.34], [10.22, 7.23, 26.92], [12.49, 8.51, 27.15], [3.41, 1.68, 2.21], [1.14, 2.8, 4.1], [3.41, 3.94, 6.11], [1.14, 0.55, 8.05], [3.41, 1.69, 10.02], [1.07, 2.85, 11.96], [3.37, 4.15, 14.14], [1.08, 2.9, 16.38], [3.4, 1.7, 18.23], [1.13, 0.57, 20.22], [3.4, 3.95, 22.15], [1.13, 2.81, 24.16], [3.4, 1.68, 26.05], [7.95, 1.68, 2.21], [5.68, 2.8, 4.1], [7.95, 3.94, 6.11], [5.68, 0.55, 8.03], [7.96, 1.67, 10.02], [5.74, 2.83, 11.91], [7.95, 3.98, 14.12], [5.74, 2.85, 16.36], [7.94, 1.7, 18.25], [5.67, 0.57, 20.24], [7.94, 3.95, 22.16], [5.67, 2.81, 24.17], [7.95, 1.68, 26.05], [7.95, 6.19, 2.21], [5.68, 7.32, 4.1], [7.95, 8.45, 6.11], [5.68, 5.07, 8.03], [7.95, 6.2, 10.02], [5.68, 7.32, 11.94], [8.02, 8.31, 14.13], [5.68, 7.34, 16.33], [7.95, 6.21, 18.26], [5.67, 5.09, 20.24], [7.94, 8.47, 22.16], [5.67, 7.33, 24.16], [7.95, 6.19, 26.05], [12.49, 6.19, 2.21], [10.22, 7.32, 4.1], [12.49, 8.45, 6.11], [10.22, 5.07, 8.03], [12.5, 6.19, 10.03], [10.24, 7.31, 11.89], [12.37, 8.49, 14.12], [10.21, 7.36, 16.35], [12.48, 6.22, 18.23], [10.22, 5.08, 20.24], [12.49, 8.47, 22.16], [10.22, 7.32, 24.16], [12.49, 6.19, 26.05], [1.14, 0.54, 2.77], [3.41, 3.94, 3.56], [3.41, 1.68, 4.77], [1.14, 0.54, 5.44], [1.14, 2.81, 6.73], [3.41, 1.68, 7.43], [3.41, 3.95, 8.72], [1.13, 2.8, 9.39], [1.17, 0.58, 10.76], [3.42, 3.94, 11.38], [1.05, 0.28, 13.55], [2.55, 1.12, 15.64], [3.43, 3.91, 16.81], [1.05, 0.58, 17.57], [1.13, 2.83, 18.89], [3.4, 3.97, 19.52], [3.4, 1.69, 20.83], [1.13, 2.82, 21.54], [1.13, 0.55, 22.82], [3.4, 1.69, 23.5], [3.4, 3.95, 24.7], [1.13, 0.54, 25.49], [5.68, 0.54, 2.77], [7.95, 3.94, 3.56], [7.95, 1.68, 4.76], [5.68, 0.54, 5.43], [5.68, 2.82, 6.73], [7.95, 1.68, 7.42], [7.96, 3.95, 8.72], [5.69, 2.82, 9.38], [5.66, 0.56, 10.59], [7.95, 3.94, 11.36], [7.99, 1.76, 12.83], [5.79, 0.45, 13.0], [5.56, 0.56, 15.25], [8.0, 1.76, 15.46], [7.91, 3.96, 16.91], [5.67, 0.59, 17.65], [5.66, 2.84, 18.88], [7.94, 3.96, 19.55], [7.94, 1.69, 20.84], [5.67, 2.83, 21.54], [5.67, 0.55, 22.83], [7.94, 1.69, 23.5], [7.94, 3.95, 24.71], [5.68, 0.54, 25.5], [5.68, 5.05, 2.77], [7.95, 8.45, 3.56], [7.95, 6.2, 4.76], [5.68, 5.06, 5.43], [5.68, 7.33, 6.73], [7.95, 6.19, 7.42], [7.95, 8.47, 8.73], [5.68, 7.34, 9.4], [5.68, 5.08, 10.6], [7.96, 8.44, 11.4], [7.95, 6.22, 12.75], [5.67, 5.02, 13.02], [5.66, 5.03, 15.26], [7.94, 6.25, 15.51], [7.98, 8.4, 16.96], [5.66, 5.11, 17.66], [5.67, 7.35, 18.87], [7.94, 8.48, 19.55], [7.94, 6.2, 20.85], [5.67, 7.34, 21.53], [5.67, 5.07, 22.83], [7.94, 6.2, 23.5], [7.94, 8.46, 24.71], [5.68, 5.06, 25.5], [10.22, 5.05, 2.77], [12.49, 8.45, 3.56], [12.49, 6.2, 4.76], [10.22, 5.05, 5.43], [10.22, 7.33, 6.72], [12.5, 6.19, 7.42], [12.5, 8.47, 8.73], [10.23, 7.32, 9.36], [10.23, 5.06, 10.59], [12.52, 8.47, 11.38], [12.48, 6.3, 12.8], [10.21, 5.04, 13.02], [10.2, 5.06, 15.27], [12.49, 6.33, 15.5], [12.51, 8.52, 16.8], [10.23, 5.08, 17.69], [10.22, 7.35, 18.89], [12.48, 8.48, 19.52], [12.49, 6.21, 20.84], [10.22, 7.34, 21.54], [10.22, 5.07, 22.84], [12.49, 6.2, 23.5], [12.49, 8.46, 24.7], [10.22, 5.06, 25.5], [3.37, 1.71, 13.03]]}, "notes_on_the_results": {"doubts": ["For Zr in place of Si, with one Si vacancy, at the boundary: its highest hop along [1-10] moves 3 atoms at once, by 7.0 Å in all, in a cell only 9.1 Å wide, so its barrier may depend on that width."]}, "run_times": ["search for forms and paths on the learned potential PET-MAD, 3 runs (167 atoms): 38 to 2,367 s each on 16 vCPUs (AMD EPYC, AMD EPYC 9755).", "r²SCAN relaxations of forms, paths and saddles in the DFT code, 14 runs (167 atoms): 10 to 119 s each on one H100.", "force constants on the learned potential PET-MAD, from which DFT's optimiser starts, 11 runs (167 atoms): 38 to 285 s each on 8 vCPUs (AMD EPYC, AMD EPYC 9755, Intel Xeon).", "search for forms and paths on the learned potential PET-MAD, 18 runs (80 to 167 atoms): 2 to 389 s each on 8 vCPUs (AMD EPYC, AMD EPYC 9755, Intel Xeon).", "r²SCAN single point, with a search for lower electronic states, in the DFT code, 7 runs (167 atoms): 32 to 44 s each on one H100.", "PBEsol stresses of the perfect crystal, for its lattice, in the DFT code (3 atoms): 22 s on 16 vCPUs (AMD EPYC).", "PBEsol single point, with a search for lower electronic states, in the DFT code, 3 runs (167 atoms): 20 to 27 s each on one H100.", "RPBE stresses of the perfect crystal, for its lattice, in the DFT code (3 atoms): 25 s on 16 vCPUs (AMD EPYC).", "RPBE single point, with a search for lower electronic states, in the DFT code, 3 runs (167 atoms): 24 to 31 s each on one H100.", "r²SCAN single point, with a search for lower electronic states, in the DFT code (168 atoms): 41 s on one H200.", "PBEsol single point, with a search for lower electronic states, in the DFT code (168 atoms): 23 s on one H200.", "RPBE single point, with a search for lower electronic states, in the DFT code (168 atoms): 29 s on one H200.", "r²SCAN relaxations of forms, paths and saddles in the DFT code, 4 runs (80 atoms): 118 to 373 s each on 8 vCPUs (AMD EPYC 9755).", "r²SCAN single point, with a search for lower electronic states, in the DFT code, 4 runs (80 to 81 atoms): 194 to 396 s each on 8 vCPUs (AMD EPYC, AMD EPYC 9755).", "PBEsol single point, with a search for lower electronic states, in the DFT code, 3 runs (80 to 81 atoms): 87 to 201 s each on 8 vCPUs (AMD EPYC, AMD EPYC 9755).", "RPBE single point, with a search for lower electronic states, in the DFT code, 3 runs (80 to 81 atoms): 119 to 182 s each on 8 vCPUs (AMD EPYC, AMD EPYC 9755)."]}